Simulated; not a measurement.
{"material": "amorphous In₉₃W₇ oxide", "family": "amorphous oxide semiconductors", "design": {"base": "In", "second": "W", "second_percent": 7, "third": null, "third_percent": 0, "fourth": null, "fourth_percent": 0}, "nominal_atomic_percent": {"In": 35.7, "O": 61.61, "W": 2.69}, "method": "One cell of this glass, which learned potentials quenched from the melt and DFT then relaxed. One cell's values scatter about the glass's. Springs kept the hot anions from pairing. So fast a quench leaves more disorder than a real glass has, and the composition may really crystallise or unmix. VASP then calculated the cells in r²SCAN+rVV10 at one k-point, without spin. A cell counts as relaxed if no force is over 0.15 eV/Å. A learned potential proposes how the ions follow a strain or a field, and directions in which it slides are pinned. That can leave one cell's modulus a fifth too high. The moduli are Voigt's averages, an upper bound. Neighbours are counted within 1.32 times the cation's usual distance to its three nearest anions, and their means are over the cations. The mean bond length averages each kind of bond's median. The formation energy is from the elements' crystals and molecules, whose runs had their own cutoff and k-meshes, with no correction. The electrons' responses are plain r²SCAN's. ε∞ is from our DFT code, by perturbation theory on a 3×3×3 mesh, with the cells as VASP had relaxed them. The ions' part of κ is VASP's, with Born charges from a finite field at one k-point. The spectrum is VASP's, of independent electrons on a 3×3×3 mesh, with the empty bands raised by HSE06's shift. Tauc's line is fitted where α is 30,000 to 200,000 per cm, and no gap is given where it ends well below the cells' lowest transitions. The index is at 633 nm, from our DFT code's ε∞, with that spectrum's dispersion.", "check_against_measurements": {"summary": "Against measurements on dense films and bulk glasses of oxides and oxynitrides, this method's mean error, and its root-mean-square error in a change, were: density 1% low and 5% (45 cases); Young's modulus 18% low and 21% (29 cases); index 1% high and 3% (34 cases); dielectric constant κ 3% low and 37% (76 cases); Tauc gap 13% low and 23% (31 cases, and 1 with no value). Over amorphous materials of all sorts, they were 1% high and 2% for 50 bond lengths, and 1% high and 13% for 53 coordination numbers. No formation energy or thermal conductivity was compared. Those cases had ε∞ from VASP's finite field at one k-point, so the index and κ with our DFT code's ε∞ haven't been compared with measurements.", "properties": {"density": {"bar": "met", "least_change_taken_as_resolved": "12%"}, "Young's modulus": {"bar": "missed, with an error in a change of 21% (23% among films), against a bar of 11% and 64% for predicting no change", "least_change_taken_as_resolved": "26%"}, "refractive index": {"bar": "missed, with an error in a change of 4.1% among films, against a bar of 3.5% and 19% for predicting no change", "least_change_taken_as_resolved": "7%"}, "dielectric constant κ": {"bar": "missed, with an error in a change of 37% (45% among films), against a bar of 15% and 90% for predicting no change", "least_change_taken_as_resolved": "57%"}, "mean bond length": {"bar": "missed, with an error in a change of 2.7% among films, against a bar of 2% and 22% for predicting no change", "least_change_taken_as_resolved": "4%"}, "mean coordination number": {"bar": "missed, with an error in a change of 13% (15% among films), against a bar of 10% and 69% for predicting no change", "least_change_taken_as_resolved": "17%"}}}, "atoms_in_the_cell": {"In": 36, "O": 63, "W": 3}, "density_g_per_cm3": 6.874, "youngs_modulus_gpa": 105.7, "mean_coordination": 5.667, "mean_bond_length_angstrom": 2.146, "formation_energy_ev_per_atom": -1.829, "static_dielectric_constant": 16.248, "refractive_index": 2.18, "tauc_gap_ev": 2.451, "bulk_modulus_gpa": 95.981, "shear_modulus_gpa": 40.146, "electronic_dielectric_constant": 4.467, "hse06_gap_between_levels_at_gamma_ev": 2.173, "failures": [], "structure_from_the_learned_potential": {"cubic_cell_side_angstrom": 11.122, "positions_angstrom": {"In": [[10.438, 2.919, 2.194], [7.78, 1.632, 4.601], [9.412, 3.465, 9.716], [1.626, 5.055, 3.308], [7.664, 6.233, 7.01], [4.64, 6.937, 4.128], [1.481, 8.276, 3.007], [2.936, 0.74, 9.028], [10.027, 7.393, 4.925], [3.83, 9.446, 0.443], [5.609, 10.146, 8.732], [1.967, 2.713, 5.296], [6.979, 8.948, 5.063], [1.981, 8.559, 9.239], [1.985, 6.225, 6.412], [9.624, 10.646, 3.031], [6.914, 3.849, 0.764], [7.138, 8.567, 1.796], [1.878, 0.358, 2.581], [2.983, 2.966, 0.864], [4.646, 5.106, 8.797], [0.923, 10.285, 5.732], [4.84, 3.488, 3.54], [10.217, 8.89, 0.339], [9.493, 6.062, 1.638], [1.146, 6.102, 0.089], [9.158, 9.336, 8.105], [1.709, 3.495, 8.661], [4.323, 6.277, 0.977], [10.314, 1.413, 7.522], [7.382, 5.403, 3.862], [8.391, 0.412, 10.576], [7.139, 6.701, 10.182], [10.12, 4.096, 5.907], [0.328, 0.658, 10.899], [10.394, 6.154, 8.586]], "O": [[0.205, 3.647, 4.119], [2.781, 4.987, 0.486], [5.362, 9.604, 6.367], [5.161, 3.013, 1.45], [3.825, 7.292, 6.029], [5.465, 3.728, 7.427], [5.479, 5.494, 2.751], [8.575, 7.274, 3.177], [2.621, 10.658, 7.097], [1.748, 8.256, 7.19], [9.213, 1.539, 3.045], [6.674, 3.525, 4.479], [2.712, 9.335, 4.893], [0.778, 1.527, 9.047], [1.325, 0.835, 4.513], [5.69, 7.812, 0.394], [2.721, 4.738, 5.183], [0.525, 3.107, 6.927], [11.051, 6.123, 6.653], [6.113, 1.188, 3.116], [9.012, 4.664, 7.9], [4.591, 10.94, 10.376], [4.141, 2.165, 5.067], [10.941, 9.292, 4.178], [3.162, 2.656, 9.96], [6.429, 6.706, 5.312], [2.674, 5.378, 8.316], [8.588, 8.266, 6.275], [0.106, 4.852, 1.618], [8.529, 7.499, 0.443], [3.722, 0.953, 1.573], [2.851, 3.363, 2.948], [0.811, 6.765, 4.291], [7.535, 10.084, 9.179], [2.75, 9.651, 2.189], [0.232, 7.533, 9.874], [4.867, 0.866, 8.085], [9.782, 2.06, 0.225], [2.882, 7.635, 10.961], [8.559, 10.07, 1.24], [10.505, 10.521, 7.064], [5.8, 8.524, 3.41], [1.956, 10.387, 10.273], [8.769, 1.684, 8.89], [8.878, 5.594, 5.293], [8.315, 4.894, 10.75], [0.131, 7.49, 1.489], [0.106, 10.517, 1.582], [8.049, 10.568, 4.396], [1.153, 1.912, 1.334], [6.866, 1.609, 0.301], [6.41, 1.31, 6.181], [3.99, 8.841, 8.425], [0.168, 4.618, 9.759], [3.041, 6.74, 2.75], [10.083, 10.292, 9.948], [8.386, 4.359, 2.262], [6.116, 6.511, 8.372], [9.271, 2.202, 5.919], [3.014, 2.314, 7.262], [8.696, 7.366, 8.731], [5.82, 10.283, 1.397], [5.569, 5.137, 10.705]], "W": [[3.585, 9.112, 6.513], [4.945, 2.149, 6.748], [5.557, 0.916, 1.485]]}}, "structure_relaxed_by_dft": {"cubic_cell_side_angstrom": 11.121, "positions_angstrom": {"In": [[10.429, 2.925, 2.188], [7.78, 1.626, 4.591], [9.414, 3.458, 9.718], [1.625, 5.056, 3.299], [7.658, 6.213, 7.011], [4.638, 6.919, 4.136], [1.482, 8.282, 3.002], [2.939, 0.753, 9.026], [10.025, 7.389, 4.922], [3.835, 9.438, 0.442], [5.602, 10.145, 8.729], [1.976, 2.715, 5.293], [6.98, 8.935, 5.074], [1.969, 8.561, 9.233], [1.977, 6.239, 6.4], [9.628, 10.635, 3.035], [6.91, 3.848, 0.746], [7.132, 8.578, 1.81], [1.878, 0.362, 2.592], [2.973, 2.967, 0.862], [4.639, 5.115, 8.794], [0.922, 10.27, 5.748], [4.841, 3.474, 3.537], [10.211, 8.887, 0.339], [9.489, 6.058, 1.629], [1.149, 6.105, 0.081], [9.158, 9.318, 8.116], [1.71, 3.507, 8.655], [4.323, 6.277, 0.979], [10.314, 1.41, 7.522], [7.387, 5.395, 3.858], [8.389, 0.408, 10.574], [7.134, 6.713, 10.18], [10.118, 4.088, 5.901], [0.333, 0.654, 10.902], [10.384, 6.149, 8.587]], "O": [[0.204, 3.649, 4.116], [2.781, 4.986, 0.487], [5.371, 9.603, 6.378], [5.151, 3.013, 1.438], [3.823, 7.295, 6.038], [5.487, 3.737, 7.434], [5.485, 5.486, 2.743], [8.572, 7.272, 3.181], [2.642, 10.675, 7.091], [1.728, 8.285, 7.168], [9.24, 1.529, 3.065], [6.68, 3.52, 4.475], [2.717, 9.33, 4.886], [0.765, 1.543, 9.052], [1.329, 0.826, 4.531], [5.681, 7.819, 0.399], [2.733, 4.749, 5.178], [0.532, 3.116, 6.921], [11.043, 6.142, 6.657], [6.124, 1.197, 3.097], [9.007, 4.648, 7.899], [4.599, 10.94, 10.384], [4.141, 2.169, 5.069], [10.942, 9.286, 4.185], [3.167, 2.664, 9.956], [6.425, 6.684, 5.319], [2.664, 5.403, 8.318], [8.59, 8.258, 6.283], [0.109, 4.851, 1.614], [8.517, 7.504, 0.453], [3.715, 0.958, 1.575], [2.845, 3.355, 2.948], [0.817, 6.765, 4.293], [7.53, 10.07, 9.185], [2.758, 9.652, 2.186], [0.223, 7.541, 9.867], [4.879, 0.882, 8.099], [9.776, 2.055, 0.23], [2.875, 7.628, 10.95], [8.558, 10.075, 1.239], [10.5, 10.513, 7.076], [5.793, 8.515, 3.421], [1.956, 10.392, 10.261], [8.763, 1.676, 8.888], [8.88, 5.589, 5.287], [8.328, 4.907, 10.748], [0.13, 7.487, 1.486], [0.116, 10.501, 1.592], [8.035, 10.554, 4.377], [1.146, 1.911, 1.337], [6.861, 1.614, 0.282], [6.415, 1.301, 6.172], [3.976, 8.828, 8.422], [0.172, 4.619, 9.763], [3.042, 6.741, 2.747], [10.088, 10.291, 9.945], [8.387, 4.35, 2.253], [6.107, 6.518, 8.368], [9.26, 2.196, 5.929], [3.028, 2.327, 7.264], [8.686, 7.358, 8.744], [5.819, 10.277, 1.402], [5.571, 5.144, 10.702]], "W": [[3.587, 9.119, 6.511], [4.96, 2.151, 6.751], [5.551, 0.917, 1.465]]}}, "run_times": ["melt and quench on the learned potential PET-MAD-S 1.6, 2 runs (102 atoms): 2,312 to 2,861 s each on 16 vCPUs (AMD EPYC, Intel Xeon).", "r²SCAN response to a field in our DFT code, 4 runs (98 to 102 atoms): 31 to 38 s each on one H100."]}